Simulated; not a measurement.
{"formula": "Mg2CrTaO6", "space_group": "P2_1/m", "property": "dielectric response", "method": {"name": "r²SCAN+U (U = 1 eV on Cr) finite displacements for the vibrations and the Born charges, by forces and Berry phases, and HSE06 perturbation theory for the electronic permittivity, at 0 K, in its magnetic order", "program": "dft", "known_error": "In our tests of this method on magnetic insulators in which HSE06 gave a value, most of them with a U, the electronic permittivity was typically 5% from the measured one (12 crystals, whose mean errors reached 10%), and the static one typically 7% (15, many measured at room temperature, whose mean errors reached 21%)."}, "notes": ["Perturbation theory here doesn't take r²SCAN with spin, so the electronic permittivity is HSE06's, on the same structure.", "The indices and the reflectance, at normal incidence, hold well below the gap and above the vibrations, and the polarisability is by Clausius and Mossotti's relation. A single permittivity is a mean over directions, and the single index and the reflectance follow from the mean electronic permittivity. The principal indices are listed lowest first, and the birefringence is their spread.", "Tensors have x along a and y in the plane of a and b, and a Born tensor is that of the atom at its site's listed position, with a row for each direction of the field. An element's sites are numbered in the structure's order.", "The listed frequencies are harmonic, at Γ and transverse, with each degenerate set given once, and a negative one is imaginary. Stability away from Γ wasn't calculated.", "The values leave out spin–orbit coupling.", "The remaining notes are on the crystal's structure and ground state.", "In our tests on oxides, the gap in r²SCAN with a U missed measured ones by 0.5 eV on average, and was about as often too wide as too narrow.", "r²SCAN+U can choose the wrong magnetic order, or give one to a crystal that really has none."], "structure": {"cell": {"a": 5.109, "b": 7.505, "c": 5.321, "beta": 90.26}, "sites": [["Mg", "2e", 0.0126, 0.25, 0.4315], ["Mg", "2e", 0.4978, 0.25, 0.9592], ["Cr", "2a", 0, 0, 0], ["Ta", "2d", 0.5, 0, 0.5], ["O", "2e", 0.6313, 0.25, 0.5623], ["O", "2e", 0.8724, 0.25, 0.069], ["O", "4f", 0.1825, 0.067, 0.6822], ["O", "4f", 0.3227, 0.0675, 0.1876]], "relaxed_in": "r²SCAN+U (U = 1 eV on Cr)", "starting_structure": "a calculated one from the Alexandria database"}, "values": {"static_permittivity": null, "electronic_permittivity": 4.32, "ionic_permittivity": null, "refractive_index": 2.08, "principal_refractive_indices": [2.07, 2.074, 2.095], "birefringence": 0.025, "reflectance_below_the_gap": 0.123, "electronic_polarisability_Å3_per_formula_unit": 12.8, "static_permittivity_tensor": null, "electronic_permittivity_tensor": [[4.3, 0, -0.04], [0, 4.3, 0], [-0.04, 0, 4.37]], "born_charges_e": [{"site": "Mg1", "mean": 2.18, "tensor": [[2.39, 0, 0.15], [0, 2.27, 0], [0.18, 0, 1.89]]}, {"site": "Mg2", "mean": 2.22, "tensor": [[1.94, 0, 0.02], [0, 2.24, 0], [-0.26, 0, 2.47]]}, {"site": "Cr", "mean": 3.61, "tensor": [[3.62, 0.41, -0.42], [-0.55, 3.43, 0.42], [0.36, 0.17, 3.77]]}, {"site": "Ta", "mean": 6.76, "tensor": [[6.7, -1.1, 0.58], [0.55, 6.7, 0.4], [-0.68, -0.12, 6.88]]}, {"site": "O1", "mean": -2.65, "tensor": [[-1.78, 0, -0.09], [0, -4.66, 0], [0.13, 0, -1.51]]}, {"site": "O2", "mean": -2.15, "tensor": [[-1.66, 0, 0.06], [0, -3.26, 0], [-0.12, 0, -1.53]]}, {"site": "O3", "mean": -2.47, "tensor": [[-3.05, 0.2, 1.1], [0.18, -1.69, -0.03], [1.36, -0.03, -2.68]]}, {"site": "O4", "mean": -2.51, "tensor": [[-2.56, 0.11, -1.25], [0.01, -1.67, 0.23], [-1.16, 0.29, -3.29]]}], "infrared_active_frequencies_cm-1": [-73, 102, 121, 130, 161, 162, 201, 202, 208, 224, 248, 273, 286, 304, 312, 339, 352, 353, 394, 398, 412, 414, 444, 456, 468, 487, 522, 537, 540, 565, 587, 595, 628], "permittivity_that_each_adds": null, "other_optical_frequencies_cm-1": [141, 167, 226, 243, 254, 284, 288, 301, 354, 359, 382, 417, 427, 468, 498, 504, 530, 541, 556, 644, 662, 720, 810, 840], "highest_polar_longitudinal_frequency_cm-1": 822}, "ground_state": {"method": "r²SCAN+U", "program": "dft", "energy_above_hull_meV_per_atom": 101, "magnetic_order": "antiferromagnetic"}, "notes_on_the_results": {"notes": ["The static permittivity is too unsure to count as a result. A vibration at Γ is imaginary, at 73i cm⁻¹, so in r²SCAN+U the crystal would distort, unless zero-point motion or heat holds it. The ions' response holds only at a minimum. Moving the atoms along the vibration at 73i cm⁻¹ would lower the space group to P2_1. From the electrons and the real vibrations alone, the static permittivity would be 23.7 along b, and from 19.0 to 19.4 in the plane of a and c, with a mean of 20.7. That leaves out a polar vibration that came out imaginary or at zero, so a real crystal's value may be far higher for a field along that vibration's dipole.", "The lowest optical vibration's kinetic energy is 59% O, 20% Mg and 17% Ta, and the highest one's 99% O.", "By site, the lowest vibration's kinetic energy is 31% O3, 26% O4, 17% Ta and 11% Mg1.", "The structure's symmetry forbids piezoelectricity.", "For comparison, the crystal was relaxed again and calculated wholly in PBEsol, with a U of 2.8 eV on Cr. Its volume there is 0.2% smaller. Its gap on the k-mesh is then 2.21 eV. That gives a mean electronic permittivity of 5.19 and no firm static one, with the lowest vibration at 52i cm⁻¹. That relaxation, and any run in PBEsol with phonons or Berry phases, count in this record's times, but not in its values."]}, "run_times": {"this_property": ["r²SCAN+U finite-difference Γ-point phonons with their ground state (40 atoms, 40 k-points, spin-polarised): 50 min on 16 vCPUs (Intel Xeon).", "r²SCAN+U single point with Berry-phase polarisation, 35 runs (40 atoms, 72 k-points, spin-polarised): 42 s to 2.2 min each on 16 vCPUs, summing to 46 min.", "HSE06 single point (40 atoms, 12 k-points, spin-polarised): 1.9 min on 16 vCPUs (Intel Xeon).", "HSE06 DFPT permittivity and Born charges with their ground state (40 atoms, 12 k-points, spin-polarised): 26 min on 32 vCPUs (Intel Xeon).", "PBEsol+U single point, 2 runs (40 atoms, spin-polarised): 12 s (30 k-points) and 39 s (96 k-points) on 16 vCPUs (Intel Xeon).", "PBEsol+U relaxation (40 atoms, 30 k-points, spin-polarised, 5 steps): 47 s on 16 vCPUs (Intel Xeon).", "PBEsol+U single point with band energies, 2 runs (40 atoms, 96 k-points, spin-polarised): 41 s (bands at 20 k-points) and 64 s (bands at 74 k-points) on 16 vCPUs (Intel Xeon).", "PBEsol+U DFPT Γ-point phonons, permittivity and Born charges with their ground state (40 atoms, 40 k-points, further k-points of its own for the field's response, spin-polarised): 11 min on 16 vCPUs (Intel Xeon).", "Together these used 44 vCPU-hours."]}}